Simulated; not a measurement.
{"step": "AlH(Cp)* → AlH* + (Cp)*", "abbreviations": {"Cp": "cyclopentadienyl, C5H5"}, "face": "RuAl(110)", "about": "Part of a network of reactions for the thermal atomic layer deposition of RuAl on itself. The slab was cut from the crystal at rev-vdW-DF2's lattice (a = 2.993 Å), and is 6.3 Å thick, with its lowest 50% of atoms held and Al and Ru outermost. In rev-vdW-DF2 its surface energy is 42% above that of the lowest face that was tried, (100), at chemical potentials midway between those of the film's equilibria with its two neighbouring solids. In rev-vdW-DF2's tests of this slab with Cl, CO and an adatom, a finer k-mesh than the energies' moved an energy of adsorption by up to 0.007 eV (0.4%), a wider cell (where the site was the same) by 0.01 eV (0.6%), and more held layers by 0.05 eV (2.7%), where the percentages are of those energies' mean size. The clean slab has no moment in rev-vdW-DF2, but r²SCAN+rVV10 has a magnetic state that is 1 meV an atom lower, which isn't used.", "method": "Plane-wave PAW DFT in our DFT code. rev-vdW-DF2 made the structures and vibrations, from starts that learned potentials proposed, and r²SCAN+rVV10, optB88-vdW and RPBE are single points on those structures. optB88-vdW is close kin to rev-vdW-DF2, so their agreement shows little, and RPBE has no dispersion, so it binds large fragments too weakly. A star marks what is adsorbed. Each fragment is alone in its cell on a clean face, where a film that grows is crowded and rough. Energies are electronic, with no zero-point energy unless they say so. The slab is Al32Ru32, with its lowest 32 atoms held, in a cell of 1.01 nm² by 22.5 Å, with a dipole correction. Its k-mesh is 2×2 shifted for structures and 3×3 for energies, which are extrapolated from a Gaussian smearing of 0.2 eV. Each energy had a search for lower electronic states. rev-vdW-DF2's also tested for a magnet, and the other methods have spin only where it found one. Wavenumbers are with the slab held still, so by the reduced mass the stretch of a bond to one of its atoms is too low, by up to about half where that atom is much the lighter. Reactants and products are each at their lowest found, and apart, from runs that aren't among those timed here. Atoms count as bonded within 1.22 times the sum of their covalent radii plus 0.1 Å, and hollows of different stacking aren't told apart.", "search": "The learned potential PET-MAD began 32 scans, and refined the lowest, which it also tried at 24 other places. Another learned potential climbed from 32 copies of the lowest tops. DFT tried 1 of the lowest paths, and a lower one may exist. Moves between sites and conformers are taken to be faster than the step. One calculator jumped between all these structures, which is the likely cause of any warning on its trajectory's energy.", "known_errors": ["Against 15 barriers of small molecules on Ru, Rh, Ir and NiAl, derived from measurements (three are those of functionals that match molecular beams, one of them RPBE), the mean absolute error was 0.41 eV (46% of the mean size) in rev-vdW-DF2, 0.50 (55%) in r²SCAN+rVV10, 0.35 (39%) in optB88-vdW and 0.16 (18%) in RPBE. On average rev-vdW-DF2 put the 7 from the gas 0.56 eV (77%) too low, the 5 splittings on the surface 0.29 eV (31%) too low and the 3 recombinations 0.28 eV (22%) too high. In rev-vdW-DF2, 29 differences between them of over 0.2 eV (0.87 on average) were 58% off, and 86% had the right sign. So rev-vdW-DF2 missed our pass mark (0.2 eV and 25%, with differences under 50% off and 85% right in sign). RPBE met it. Trends between faces are barely tested. No measured case had a halogen, a precursor or a large ligand, or was on Mo or a silicide.", "In all 26 whole reactions that were checked against tabulated enthalpies (of metal halides, carbonyls and RuO₄), all four methods put the way from the gaseous precursor to the film too far uphill, by a mean 1.6 to 1.9 eV a molecule (47% to 57% of the mean size). Their spread doesn't show this error, and how it's shared among the steps is unknown.", "A random 162 steps were searched again on PET-MAD alone, about three times as hard and from another seed. In rev-vdW-DF2 its top was over 0.1 eV lower (about 14% of a typical barrier) in 24, and that much higher in 11. Only 10 of the lower ones were converged saddles that lead to the products, and those were at most 0.5 eV lower.", "As a test of the program alone, VASP made r²SCAN+rVV10 single points on the same structures for 1099 steps of smaller fragments without spin. Its barriers differed from our DFT code's by a mean 0.004 eV (0.6% of their mean size), and by at most 0.03."], "outcome": "The top is a saddle that was converged on DFT's forces, with a negative curvature along its mode. DFT relaxations from its two sides gave the structures before and after it. Those could stop at 0.05 eV/Å, so either may be a shelf and no true minimum.", "top_above_the_reactants_eV": {"rev-vdW-DF2": 0.48, "r²SCAN+rVV10": 0.52, "optB88-vdW": 0.48, "RPBE": 0.47, "range": "0.05 eV, 10% of their mean size (0.04 eV without RPBE)"}, "reaction_energy_eV": {"rev-vdW-DF2": -0.06, "r²SCAN+rVV10": -0.16, "optB88-vdW": 0.01, "RPBE": -0.04, "range": "0.17 eV, of values near zero (0.17 eV without RPBE)", "signs": "too near zero to tell"}, "rates": {"about": "By transition-state theory, at kT/h over the highest in free energy of the top and the two sides, with no tunnelling, diffusion or count of equivalent paths. Where two fragments meet, a constant is per site, and is to be multiplied by both coverages. The adsorbate's atoms vibrate harmonically on a rigid slab, with imaginary modes and those under 50 cm⁻¹ raised to that, which understates the entropy of what is loosely bound.", "°C": [200, 300, 400], "forward": {"rev-vdW-DF2_zero_point_change_to_the_top_eV": -0.06, "rev-vdW-DF2_prefactor_over_the_top_at_300_°C_per_s": "5.6e+13", "log10_rate_constant_per_s": {"rev-vdW-DF2": [9.2, 10.1, 10.7], "r²SCAN+rVV10": [8.7, 9.7, 10.4], "optB88-vdW": [9.2, 10.1, 10.7], "RPBE": [9.2, 10.1, 10.7], "range": [0.5, 0.4, 0.3], "range_without_RPBE": [0.5, 0.4, 0.3]}}, "backward": {"rev-vdW-DF2_zero_point_change_to_the_top_eV": -0.05, "rev-vdW-DF2_prefactor_over_the_top_at_300_°C_per_s": "2.1e+13", "log10_rate_constant_per_s": {"rev-vdW-DF2": [8.1, 9.1, 9.7], "r²SCAN+rVV10": [6.5, 7.8, 8.7], "optB88-vdW": [8.8, 9.6, 10.2], "RPBE": [8.3, 9.2, 9.9], "range": [2.3, 1.8, 1.5], "range_without_RPBE": [2.3, 1.8, 1.5]}}}, "in_rev-vdW-DF2": {"apart": {"AlH(Cp)*": "Al to 1 Al and 2 Ru; C to 1 Ru (×4); H to 1 Ru", "AlH*": "Al to 2 Al and 2 Ru; H to 1 Ru", "(Cp)*": "C to 1 Al and 1 Ru (×2); C to 1 Ru (×3)"}, "along_the_path": {"before": {"eV_against_the_top_on_the_structures_mesh": -0.47, "parting_Al1–C8_Å": 2.06, "bonded": "Al to 1 Al and 2 Ru; C to 1 Ru (×4); H to 1 Ru"}, "top": {"eV_against_the_top_on_the_structures_mesh": 0.0, "parting_Al1–C8_Å": 2.73, "bonded": "Al to 2 Al and 2 Ru; C to 1 Ru (×4); H to 1 Ru"}, "after": {"eV_against_the_top_on_the_structures_mesh": -0.56, "parting_Al1–C8_Å": 3.49, "bonded": "Al to 2 Al and 2 Ru; C to 1 Ru (×4); C to 1 Al and 1 Ru; H to 1 Ru"}}, "at_the_top": {"bonds_to_the_slab_Å": {"Al1–Ru(s)": [2.38, 2.42], "Al1–Al(s)": [2.7, 2.96], "C2–Ru(s)": [2.25], "C4–Ru(s)": [2.25], "C6–Ru(s)": [2.37], "C10–Ru(s)": [2.41], "H12–Ru(s)": [1.69]}, "own_bonds_Å": {"C2–C4": 1.49, "C4–C6": 1.44, "C6–C8": 1.45, "C2–C10": 1.44, "C8–C10": 1.45, "Al1–H12": 1.99}, "bader_charge_e": 0.24, "bader_charges_e": {"Al1": 1.21, "C2": -0.17, "C4": -0.17, "C6": -0.11, "C8": -0.22, "C10": -0.11}, "work_function_eV": {"clean": 4.91, "with_it": 4.13}, "d_band_centre_of_the_bonded_atoms_when_clean_eV": -0.83, "largest_move_of_a_slab_atom_Å": 0.16, "wavenumbers_cm-1": "223i 76 95 126 132 169 246 261 292 316 476 546 551 553 732 749 750 772 846 855 926 939 996 1017 1034 1217 1267 1273 1341 1348 1648 3039 3057 3069 3115 3119", "structure_Å": "Al1 0.00 0.00 1.81; C2 3.47 -3.29 2.13; H3 3.85 -4.25 2.49; C4 4.34 -2.08 2.11; H5 5.36 -2.12 2.48; C6 3.49 -0.94 2.39; H7 3.86 0.01 2.78; C8 2.16 -1.43 2.66; H9 1.54 -0.98 3.43; C10 2.13 -2.86 2.41; H11 1.35 -3.51 2.79; H12 1.34 1.45 1.65; Al(s) -1.86 1.39 -0.02; Al(s) 1.62 -1.07 -0.06; Ru(s) -1.05 -1.10 -0.01; Ru(s) 0.78 1.47 0.06; Ru(s) 2.48 -3.52 0.13; Ru(s) 4.21 -1.03 0.13"}}, "notes_on_the_results": {"doubts": ["AlH(Cp)* has a ring that lies on the slab, and holds its Al by only one carbon, so it's well on the way to splitting."]}, "run_times": ["a search for a fragment's poses with the learned potential PET-MAD (76 atoms): 854 s on 16 vCPUs (Intel Xeon).", "a search for a step's saddles with the learned potential PET-MAD (76 atoms): 1,126 s on 16 vCPUs (AMD EPYC).", "rev-vdW-DF2 search for a saddle and its ends in our DFT code, with the learned potential PET-MAD choosing the steps (76 atoms): 404 s on 16 vCPUs (Intel Xeon).", "rev-vdW-DF2 relaxation of a slab in our DFT code (64 atoms): 22 s on 16 vCPUs (AMD EPYC).", "rev-vdW-DF2 single point on a slab in our DFT code, with a search for lower electronic states, 3 runs (64 to 76 atoms): 40 to 566 s each on 16 vCPUs (AMD EPYC, Intel Xeon).", "r²SCAN+rVV10 single point on a slab in our DFT code, with a search for lower electronic states, 2 runs (64 to 76 atoms): 60 to 120 s each on 16 vCPUs (AMD EPYC, Intel Xeon).", "optB88-vdW single point on a slab in our DFT code, with a search for lower electronic states, 2 runs (64 to 76 atoms): 61 to 73 s each on 16 vCPUs (Intel Xeon).", "RPBE single point on a slab in our DFT code, with a search for lower electronic states, 2 runs (64 to 76 atoms): 22 to 45 s each on 16 vCPUs (Intel Xeon).", "searches for saddles and their ends with a learned potential, and not DFT (76 atoms): 12 s on one shared H100.", "rev-vdW-DF2 force constants of an adsorbate by finite differences in our DFT code, 2 runs (76 atoms): 452 to 688 s each on 16 vCPUs (Intel Xeon)."]}